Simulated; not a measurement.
{"material": "3 layers of WS₂, stacked as AbA CaC AbA, with added electrons or holes", "series": ["3 layers of WS₂, stacked as AbA CaC AbA: the density of added electrons changes"], "method": "Plane-wave PAW DFT in VASP, for free-standing layers, in r²SCAN+rVV10, rev-vdW-DF2, rev-vdW-DF2 with spin–orbit coupling and LDA at 380 eV and 27×27 k-points. Each method's structures were relaxed with no field or carriers, and their atoms are held, so only the electrons respond. Electrons are added, or for a negative density taken away, with Fermi–Dirac fillings at 300 K and a truncated Coulomb interaction. So their field is the same on both sides, as between two distant, equal gates. A point is null where that field would pull the electrons out into the vacuum. Energies are the electrons' free energies. There is no magnetism, and spin–orbit coupling only where it's named, though it can decide which valleys the carriers fill. VASP's BRMIX warning comes at the first mixing, since the runs start from neutral atoms. With added electrons, the band edge is also sought between the k-points, every 0.02 Å⁻¹ along the lines of symmetry. Each layer's type of structure is assumed, and it may never have been made in that form. The FFT grids are set by hand, so that compared runs share them, and VASP warns wherever one is under its accurate size.", "definitions": "A stacking's letters are its planes' sites from the bottom, with capitals for the anions and a space between layers. The potential's step is the electrostatic potential in the vacuum above less that below, and so is positive where the dipole points up. With carriers, each side's sloping potential is carried on to the plane midway between the outermost atoms. Each list runs over the stated points.", "known_errors": ["Against measurements, r²SCAN+rVV10's mean absolute error, as a share of their mean, is 38% for the steps of MoS₂'s and WSe₂'s bilayers with up to 5×10¹² carriers/cm² (Deb et al., arXiv:2206.12215; 9 values, mostly too high; 82% in changes between like cases, with 8 of 13 the right way; mark missed). The marks are our own, and were set beforehand. In rev-vdW-DF2 with spin–orbit coupling the error is 52%, with 13 of those changes the right way. Those devices had one gate, where this calculation has two, and their authors warn that the probe underestimates the step under a gate.", "With the atoms held, the lattice's own response is missing."], "added_electrons_1e13_per_cm2": [-3, -1, -0.3, 0, 0.3, 1, 3], "stack": {"potential's_step_mV": {"r²SCAN+rVV10": [0.0, 0.0, 0.0, 0.0, 0.0, 0.0, 0.0], "rev-vdW-DF2": [0.0, 0.0, 0.0, 0.0, 0.0, 0.0, 0.0], "rev-vdW-DF2 with spin–orbit coupling": [0.0, 0.0, 0.0, 0.0, 0.0, 0.0, 0.0], "LDA": [0.0, 0.0, 0.0, 0.0, 0.0, 0.0, 0.0]}, "carriers'_share_on_each_layer_from_the_bottom": {"r²SCAN+rVV10": [[0.26, 0.47, 0.26], [0.24, 0.52, 0.24], [0.23, 0.54, 0.23], null, [0.21, 0.58, 0.21], [0.26, 0.48, 0.26], [0.32, 0.35, 0.32]], "rev-vdW-DF2": [[0.26, 0.49, 0.26], [0.23, 0.53, 0.23], [0.23, 0.55, 0.23], null, [0.23, 0.54, 0.23], [0.24, 0.52, 0.24], [0.27, 0.45, 0.27]], "rev-vdW-DF2 with spin–orbit coupling": [[0.26, 0.49, 0.26], [0.23, 0.53, 0.23], [0.23, 0.55, 0.23], null, [0.22, 0.55, 0.22], [0.24, 0.52, 0.24], [0.27, 0.45, 0.27]], "LDA": [[0.25, 0.51, 0.25], [0.23, 0.54, 0.23], [0.23, 0.55, 0.23], null, [0.23, 0.55, 0.23], [0.24, 0.53, 0.24], [0.26, 0.48, 0.26]]}, "Fermi_level_over_the_carriers'_band_edge_meV": {"r²SCAN+rVV10": [-94.0, -21.0, 22.0, null, -68.0, -42.0, -3.0], "rev-vdW-DF2": [-91.0, -20.0, 22.0, null, -68.0, -34.0, 0.0], "rev-vdW-DF2 with spin–orbit coupling": [-91.0, -21.0, 22.0, null, -46.0, -10.0, 34.0], "LDA": [-100.0, -24.0, 20.0, null, -66.0, -32.0, 4.0]}}, "r²SCAN+rVV10_structure_of_the_stack": {"cell_A": [[2.7482, -1.5867, 0.0], [2.7482, 1.5867, 0.0], [0.0, 0.0, 30.0]], "fractional_positions": {"S": "0.0000 0.0000 0.2392; 0.0000 0.0000 0.3435; 0.6667 0.6667 0.4478; 0.6667 0.6667 0.5522; 0.0000 0.0000 0.6565; 0.0000 0.0000 0.7608", "W": "0.3333 0.3333 0.2913; 0.0000 0.0000 0.5000; 0.3333 0.3333 0.7087"}}, "run_times": ["r²SCAN+rVV10 relaxation in VASP, 2 runs (3 atoms): 62 to 94 s each on 8 vCPUs (AMD EPYC).", "r²SCAN+rVV10 relaxation in VASP (9 atoms): 326 s on 16 vCPUs (AMD EPYC).", "r²SCAN+rVV10 single point with carriers in VASP, 4 runs (9 atoms): 186 to 369 s each on 32 vCPUs (AMD EPYC).", "r²SCAN+rVV10 single point and bands with carriers in VASP, 3 runs (9 atoms): 399 to 662 s each on 32 vCPUs (AMD EPYC, Intel Xeon).", "rev-vdW-DF2 relaxation in VASP, 2 runs (3 to 9 atoms): 80 to 170 s each on 8 vCPUs (AMD EPYC).", "rev-vdW-DF2 single point with carriers in VASP, 4 runs (9 atoms): 81 to 182 s each on 32 vCPUs (AMD EPYC, Intel Xeon).", "rev-vdW-DF2 single point and bands with carriers in VASP, 3 runs (9 atoms): 167 to 186 s each on 32 vCPUs (AMD EPYC, Intel Xeon).", "rev-vdW-DF2 single point with carriers and spin–orbit coupling in VASP, 4 runs (9 atoms): 479 to 1,085 s each on 32 vCPUs (AMD EPYC, Intel Xeon).", "rev-vdW-DF2 single point and bands with carriers and spin–orbit coupling in VASP, 3 runs (9 atoms): 783 to 1,369 s each on 32 vCPUs (AMD EPYC, Intel Xeon).", "LDA relaxation in VASP, 2 runs (3 to 9 atoms): 35 to 193 s each on 8 vCPUs (AMD EPYC).", "LDA single point with carriers in VASP, 4 runs (9 atoms): 68 to 109 s each on 32 vCPUs (AMD EPYC).", "LDA single point and bands with carriers in VASP, 3 runs (9 atoms): 123 to 172 s each on 32 vCPUs (AMD EPYC, Intel Xeon)."]}